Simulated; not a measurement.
{"formula": "Sr3Al2As4", "space_group": "C2/c", "property": "point defect", "of": {"defect": "interstitial H"}, "method": {"name": "r²SCAN+rVV10 supercell at one k-point, searched from several starting structures in PBEsol, corrected for its size, and set against HSE06's band edges", "program": "VASP 6.6.1, with our DFT code for the band edges and the permittivity, and pydefect 0.10.1 for the correction", "known_error": "Hydrogen's levels were 0.07 eV from measured ones on average in eight semiconductors; formation energies were 0.5 eV off for Schottky and Frenkel pairs, nearly all in halides, and a like calculation of neutral oxygen vacancies was 0.8 eV off."}, "notes": ["Charges from +1 to −1 were calculated, in a supercell of 54 atoms whose images lie 10.4 Å apart. There, at one mean-value k-point, away from Γ, VASP relaxed twelve defect structures with PBEsol, and then, with r²SCAN+rVV10, the best at each charge that the defect held. A relaxation stops, often at its first step in the second functional, once it is predicted to gain under 4 meV more in the first or 8 meV in the second, and that gain is counted. One that runs out of steps may have up to 50 meV left. The size correction (after Kumagai and Oba) uses a static permittivity of 13.6 to 17.4 by axis.", "Only its likeliest places were calculated, so a lower one may have been missed. Only the nearest neighbours are listed, so longer bonds may be left out.", "The remaining notes are on the crystal's structure and ground state.", "The gap in r²SCAN+rVV10 is typically 20 to 30% too narrow, by our tests."], "values": {"host_band_gap_eV": 1.78, "stable_charges": [1, -1], "transition_levels": [{"charges": "+1/-1", "above_valence_band_eV": 0.35, "below_conduction_band_eV": 1.42}], "formation_energy_with_fermi_level_at_valence_band_top_eV": {"+1": 0.95, "-1": 1.66}, "formation_energy_with_fermi_level_in_mid_gap_eV": 0.77, "growth_for_these_energies": {"favours_the_defect": "most", "chemical_potentials_from_elements_at_0_K_eV": {"H": -0.71}, "in_equilibrium_with": ["H₂ gas at 1000 K and 1 bar"]}}, "structure": {"cell": {"a": 13.5, "b": 10.442, "c": 6.806, "beta": 90.48}, "sites": [["Sr", "4e", 0, 0.0982, 0.25], ["Sr", "8f", 0.1221, 0.3704, 0.5381], ["Al", "8f", 0.205, 0.1234, 0.9189], ["As", "8f", 0.116, 0.3245, 0.0245], ["As", "8f", 0.159, 0.0822, 0.5741]], "relaxed_in": "r²SCAN+rVV10", "starting_structure": "a calculated one from the Materials Project"}, "ground_state": {"method": "r²SCAN+rVV10", "program": "our DFT code", "energy_above_hull_meV_per_atom": 0, "magnetic_order": "none"}, "notes_on_the_results": {"notes": ["Aligned by the mean electrostatic potential, HSE06's valence-band top lies 0.19 eV below r²SCAN+rVV10's, and its conduction-band bottom 0.12 eV above r²SCAN+rVV10's, whose gap is 1.46 eV with the supercell's settings. Unless it is said below, a deep level stays put while those edges move, so its depth changes by that edge's shift.", "The level (+1/−1) takes more than one electron at once (negative U), and there the charge 0 lies 0.33 eV higher by a hydrogen-like estimate.", "At a charge of +1, it has 1 As at 1.57 Å. At a charge of −1, it has 4 Sr at 2.41 to 2.53 Å.", "In r²SCAN+rVV10 the lowest state at a charge of −1 came from the proton's own structure, and lies 0.78 eV below the best from the other starting structures.", "H₂ is taken as no richer than at 1000 K and 1 bar, and all else is at 0 K. With the Fermi level less than 0.12 eV below the conduction-band bottom its energy is below zero, so it would form until it had pushed the Fermi level back."]}, "run_times": {"this_property": ["Our DFT code, r²SCAN single point (18 atoms, 24 k-points): 7 s on 4 vCPUs (AMD EPYC).", "Our DFT code, r²SCAN single point (18 atoms, 90 k-points): 14 s on 16 vCPUs (AMD EPYC).", "Our DFT code, r²SCAN single point with band energies (18 atoms, 24 k-points, bands at 64 k-points): 16 s on 16 vCPUs (AMD EPYC).", "Our DFT code, r²SCAN single point with band energies, 2 runs (18 atoms): 12 s (24 k-points, bands at 5 k-points) and 27 s (50 k-points, bands at 4 k-points) on 4 vCPUs (AMD EPYC).", "Our DFT code, HSE06 single point with band energies (18 atoms, 36 k-points, bands at 1 k-point): 2.2 min on 32 vCPUs (AMD EPYC).", "Our DFT code, r²SCAN DFPT Γ-point phonons, permittivity and Born charges with their ground state (18 atoms, 30 k-points, further k-points of its own for the field's response): 7.4 min on 16 vCPUs (Intel Xeon).", "pydefect, finite-size charge corrections, 13 runs: 2 to 3 s each on 4 vCPUs (AMD EPYC), summing to 27 s.", "Its runs, timed or not, include those on the perfect crystal, and any on an element, but not those behind its hull of competing phases."]}}